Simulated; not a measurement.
{"formula": "NaLi3TiS4", "space_group": "P-43m", "property": "spin–orbit splittings at the band edges", "method": {"name": "r²SCAN with spin–orbit coupling", "program": "dft", "known_error": "In our tests on 11 semiconductors with no atom heavier than tellurium, r²SCAN's split-off energies were typically 5% under the measured ones (in Carrier and Wei, arXiv:cond-mat/0403409), while its gaps are usually too narrow, and its spin splittings have had only one test against measurement (Sakano et al., arXiv:1205.3005)."}, "notes": ["The bands, and so the gap, were made self-consistent with spin–orbit coupling, with no atom moved.", "The remaining notes are on the crystal's structure and ground state.", "The gap in r²SCAN is typically 20 to 30% too narrow, by our tests."], "values": {"r²SCAN_gap_without_the_coupling_eV": 2.97, "r²SCAN_gap_with_the_coupling_eV": 2.97, "valence_top_at": "M", "conduction_bottom_at": "Γ", "valence_spin_splitting_meV": 0, "valence_spin_splitting_coefficient_α_eV_Å": "under 0.05", "conduction_spin_splitting_meV": 0}, "structure": {"cell": {"a": 5.906}, "sites": [["Na", "1a", 0, 0, 0], ["Li", "3c", 0, 0.5, 0.5], ["Ti", "1b", 0.5, 0.5, 0.5], ["S", "4e", 0.2801, 0.2801, 0.2801]], "relaxed_in": "r²SCAN", "starting_structure": "a calculated one, made by putting other elements into a structure from the Materials Project or the Crystallography Open Database and relaxing it with the learned potential PET-OMat"}, "ground_state": {"method": "r²SCAN", "program": "dft", "energy_above_hull_meV_per_atom": 23, "magnetic_order": "none"}, "notes_on_the_results": {"notes": ["Without the coupling, neither edge is a threefold level that lies clear of the other bands, so no split-off energy is given.", "Spins at the valence edge: the band's two branches lie within 1 meV of each other. Near M they have no splitting that is linear in k, or one with a coefficient under 0.05 eV Å. The fit gives about 0.015, which is too small to be resolved here.", "Spins at the conduction edge: the band's two branches lie within 1 meV of each other. At Γ the level is fourfold, or nearly, so no one linear coefficient describes it."]}, "run_times": {"this_property": ["r²SCAN+SOC single point with band energies (9 atoms, 54 k-points, with a search for the band edges over many further k-points): 11 s on 16 vCPUs (AMD EPYC)."]}}